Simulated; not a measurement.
{"formula": "NbV2Ga2", "space_group": "C2/m", "property": "orbital make-up of the electronic states", "method": {"name": "r²SCAN, with Löwdin's projections of the states", "program": "our DFT code", "known_error": "In our tests on 61 crystals, our DFT code and VASP agreed within 0.05 eV on a centre and 1 point on a share nine times in ten, but another choice of orbitals often changes a share by 10 to 60% of itself, and typically moves a centre by 0.1 eV, or by 0.3 for an early metal's d and 0.7 for a metal's p."}, "notes": ["Our DFT code projects the states on free atoms' orbitals, made orthogonal by Löwdin's method, and our own script averages over energy, so counts and shares are approximate.", "A shell's centre is the mean energy of the middle 80% of its filled states, over all its element's atoms, and its marks are the means around their 10% and 90% points. Its count includes its share of the bonds, so a formally empty shell has one too.", "Energies are from the Fermi level, and states are counted down to −17 eV. A shell may have gaps between its marks, so its centre is a mean and needn't be a level. Weight in a distant band can pull a mark far out, and the centre too.", "Densities of states are of both spins, and are converged to about 5%, except beside narrow peaks and in dips. Those at the Fermi level are averaged over about 0.1 eV, so beside a steep edge they take in its tail.", "The rest of the states lies in shells that aren't named, such as most elements' outer s, or in no orbital, as between the atoms. Most metals' empty p shells aren't projected on, so their neighbours' counts and shares take in part of that weight."], "structure": {"cell": {"a": 9.005, "b": 3.407, "c": 6.578, "beta": 132.53}, "sites": [["Nb", "2a", 0, 0, 0], ["V", "4i", 0.4001, 0, 0.6159], ["Ga", "4i", 0.1846, 0, 0.7708]], "relaxed_in": "r²SCAN", "starting_structure": "a calculated one from the Alexandria database"}, "values": {"filled_shells": {"Nb 4d": {"electrons_per_atom": 4.4, "centre_eV": -2.02, "lower_mark_eV": -5.0, "upper_mark_eV": -0.6}, "V 3d": {"electrons_per_atom": 3.9, "centre_eV": -1.35, "lower_mark_eV": -3.5, "upper_mark_eV": -0.3}, "Ga 4s": {"electrons_per_atom": 1.1, "centre_eV": -6.76, "lower_mark_eV": -9.1, "upper_mark_eV": -2.7}, "Ga 4p": {"electrons_per_atom": 2.3, "centre_eV": -3.01, "lower_mark_eV": -7.0, "upper_mark_eV": -0.7}}, "states_at_the_fermi_level_per_eV_per_atom": 0.48, "mean_states_per_eV_per_atom_in_ranges_from_the_fermi_level": {"−1.5 to 0 eV": 1.11, "−0.3 to 0 eV": 0.73, "0 to 0.3 eV": 0.37, "0 to 1.5 eV": 0.62}, "shares_at_the_fermi_level_percent": {"V 3d": 66, "Nb 4d": 20, "Ga 4p": 9, "Ga 4s": 1, "the rest": 3}, "states_at_the_fermi_level_per_eV_per_atom_of_its_element": {"Nb 4d": 0.49, "V 3d": 0.8, "Ga 4s": 0.012, "Ga 4p": 0.11}}, "ground_state": {"method": "r²SCAN", "program": "our DFT code", "energy_above_hull_meV_per_atom": 100, "magnetic_order": "none"}, "notes_on_the_results": {"notes": ["Within 1.5 eV of the Fermi level the density of states, per eV and atom and averaged over about 0.1 eV, is highest (1.36) at −1.40 eV. It stays above half of that from −1.83 to −0.12 eV, which reaches beyond those 1.5 eV. Within 1.5 eV of the Fermi level it is lowest (0.35) at +0.20 eV."]}, "run_times": {"this_property": ["Our DFT code, r²SCAN single point with density of states (5 atoms, 12×12×12 k-mesh, 22×22×22 k-mesh for the density of states): 24 s on 16 vCPUs (AMD EPYC)."]}}